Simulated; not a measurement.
{"formula": "BN", "space_group": "P6_3/mmc", "property": "point defect", "of": {"defect": "Ge on B's site"}, "method": {"name": "r²SCAN+rVV10 supercell at one k-point, searched from several starting structures in PBEsol, corrected for its size, and set against HSE06's band edges", "program": "VASP 6.6.1, with our DFT code for the band edges and the permittivity, and pydefect 0.10.1 for the correction", "known_error": "Twenty donors' levels were 0.15 eV from measured ones on average, but the seven deeper than 0.1 eV were 0.4 off and the worst 1.4; formation energies were 0.5 eV off for Schottky and Frenkel pairs, nearly all in halides, and a like calculation of neutral oxygen vacancies was 0.8 eV off."}, "notes": ["Charges from +1 to −3 were calculated, in a supercell of 96 atoms whose images lie 9.9 Å apart. There, at one mean-value k-point, away from Γ, VASP relaxed twelve defect structures with PBEsol, and then, with r²SCAN+rVV10, the best at each charge that the defect held. A relaxation stops, often at its first step in the second functional, once it is predicted to gain under 4 meV more in the first or 8 meV in the second, and that gain is counted. One that runs out of steps may have up to 50 meV left. The size correction (after Kumagai and Oba) uses a static permittivity of 3.2 to 6.3 by axis.", "Only the nearest neighbours are listed, so longer bonds may be left out.", "The remaining notes are on the crystal's structure and ground state.", "The gap in r²SCAN+rVV10 is typically 20 to 30% too narrow, by our tests."], "caution": "Some of these results are doubtful; see the notes after them.", "structure": {"cell": {"a": 2.501, "c": 6.526}, "sites": [["B", "2c", "1/3", "2/3", 0.25], ["N", "2d", "1/3", "2/3", 0.75]], "relaxed_in": "r²SCAN+rVV10", "starting_structure": "a measured one from the Crystallography Open Database"}, "values": {"stable_charges": null, "transition_levels": null, "formation_energy_with_fermi_level_at_valence_band_top_eV": null, "formation_energy_with_fermi_level_in_mid_gap_eV": null}, "ground_state": {"method": "r²SCAN+rVV10", "program": "our DFT code", "energy_above_hull_meV_per_atom": 0, "magnetic_order": "none"}, "notes_on_the_results": {"notes": ["The band edges are HSE06's, by our DFT code, 5.5 eV apart. Aligned by the mean electrostatic potential, HSE06's valence-band top lies 0.54 eV below r²SCAN+rVV10's, and its conduction-band bottom 0.23 eV above r²SCAN+rVV10's, whose gap is 4.76 eV with the supercell's settings. Unless it is said below, a deep level stays put while those edges move, so its depth changes by that edge's shift.", "The defect's levels aren't settled, since at a charge of −2 and −3 the whole cell rearranged. Started from the same rearrangement, the perfect supercell gains nothing that matters in PBEsol, so the rearrangement is the defect's own, and reaches too far for this cell.", "The study goes on without counting those runs of the defect, so none of the numbers below is settled. That leaves no calculated state at a charge of −2 and −3, though one there may be stable. It may lie far lower, so any formation energy below may be far too high, and any charge beyond those that were calculated is a guess. As the Fermi level rises through the gap, the defect's charge goes from +1 to 0, then −1. (+1/0) lies 2.73 eV above the valence-band top and 2.79 eV below the conduction-band bottom. (0/−1) lies 3.13 eV above the valence-band top and 2.39 eV below the conduction-band bottom. A missing state could only deepen the donor level.", "At a charge of +1, it has 4 N at 1.74 to 2.07 Å, where B had 3 N at 1.44 Å, and lies 0.9 Å off the site. At a charge of 0, with one unpaired electron and 49% of the atoms' spin on one Ge, it has 3 N at 1.81 Å, where B had 3 N at 1.44 Å, and lies 0.9 Å off the site. At a charge of −1, it has 3 N at 1.84 Å and 1 B at 2.20 Å, where B had 3 N at 1.44 Å, and lies 1.1 Å off the site.", "Formation energy, not settled: 4.11 eV with the Fermi level in mid-gap (1.38 eV at the valence-band top and 1.72 eV at the conduction-band bottom), under the conditions of growth that favour the defect most, with chemical potentials, counted from the elements at 0 K, of 0.00 eV for Ge and −1.79 eV for B, in equilibrium with elemental Ge and N₂ gas at 1000 K and 1 bar.", "At a charge of +1 the defect can capture an electron from the conduction-band bottom, which frees 2.79 eV. Its luminescence isn't settled, since its levels aren't, so these numbers are only for information. The atoms then move, by 5.6 amu^½ Å in mass-weighted distance, and give 2.08 eV to phonons, so the emission peaks at 0.71 eV. Of that relaxation, 0.12 eV is the correction for the cell's size, mostly for the ions' polarisation beyond it. The motion and its forces are only those within the cell. By the forces that set off that motion, the phonons' mean energy is 40 meV, and so the Huang–Rhys factor is 52. That makes the band 0.68 eV wide at half its height in the cold, and 0.84 eV at 300 K. The two states' parabolas cross 0.06 eV up, which is the classical barrier to capture without light. Any error in HSE06's gap passes into these energies.", "At a charge of −2 and −3 at least one starting structure didn't settle, or rearranged the whole cell, and is left out.", "These further numbers aren't settled. States at a charge of −2 and −3 aren't counted, since the whole cell rearranged. If they are counted, then by r²SCAN+rVV10's own states, at +1, 0, −1, −2 and −3, the uncounted state at a charge of −2 misses being stable by 0.08 eV, and the uncounted state at a charge of −3 misses being stable by 0.94 eV."]}, "run_times": {"this_property": ["Our DFT code, r²SCAN single point, 2 runs (4 atoms): 3 s (324 k-points) and 7 s (1,350 k-points) on 4 vCPUs.", "Our DFT code, r²SCAN single point with band energies, 4 runs (4 atoms): from 2 s (720 k-points, bands at 4 k-points) to 4 s (324 k-points, bands at 140 k-points) on 4 vCPUs, summing to 12 s.", "Our DFT code, HSE06 single point with band energies (4 atoms, 192 k-points, bands at 6 k-points): 12 s on 16 vCPUs (AMD EPYC).", "Our DFT code, r²SCAN DFPT Γ-point phonons, permittivity and Born charges with their ground state (4 atoms, 324 k-points, 324-point k-mesh for the density and further k-points of its own for the field's response): 8 s on 4 vCPUs (Intel Xeon 6975P-C).", "pydefect, finite-size charge corrections, 14 runs: 2 to 3 s each on 4 vCPUs (Intel Xeon), summing to 29 s.", "Its runs, timed or not, include those on the perfect crystal, and any on an element, but not those behind its hull of competing phases."]}}